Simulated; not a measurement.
{"material": "Ti₂Pd on ZnSe(001)", "family": "metallic compounds on III–V and II–VI semiconductors", "design": {"semiconductor": "ZnSe", "face": "(001)", "contact": "Ti2Pd"}, "name": "Ti₂Pd on ZnSe(001)", "semiconductor": "ZnSe", "semiconductor_face": "(001)", "contact": "Ti2Pd", "contact_structure": "relaxed from COD 1522585", "contact_space_group": "I4/mmm", "spin": "none, so any magnetic order is left out", "terminating_element": null, "segregated_element": null, "method": "Periodic cells of alternating semiconductor and contact, each with two interfaces and its own orientation of the contact, which takes the strain. The learned potential PET-MAD chose each cell's endings and arrangement. Our DFT code then relaxed all but the semiconductor's middle in r²SCAN (PAW, 480 eV). A barrier joins r²SCAN's Fermi level to the bulk's HSE06 band edges through the electrostatic potential in that middle, with spin–orbit coupling in the valence edge. It and the interface energy are means of the cell's two interfaces. The interface energy is against the bulk semiconductor and the strained contact, whose strain energy is the learned potential's, at the chemical potentials given, which are in the middle of any range that is left free, and against the pure element for any added atoms. That with no reservoir has each cell at the potentials that favour it least, of those that the two crystals allow. A relaxation has settled once its forces are under 0.12 eV/Å and the next step promises under 0.03 eV, or once they are under 0.35 eV/Å and two steps have gained under 0.03 eV.", "check_against_measurements": {"summary": "This method failed its comparison with measurements on such contacts. Against 47 published barriers of cleanly laid contacts on III–V crystals, nearly all pure metals and two on an antimony-covered face, it was 0.30 eV off (root mean square), and 0.19 eV too low on average. The difference between two contacts on one crystal was 0.22 eV off, which is worse than the 0.17 eV of predicting none, though the difference between two semiconductors under one metal did beat that. These compounds, the ordered alloys and interface energies are unchecked. So these values are this method's, and aren't known to be a real contact's.", "properties": {}}, "notes": ["every interface is clean and at 0 K; the search lets the outer 3 to 4 Å of each crystal mix, which for a reactive metal can take up most or all of the contact, as that may be only 11 Å thick", "the search is short and can miss the lowest arrangement, and the barriers have no image lowering or band bending", "the k-mesh is shifted to leave out the zone's centre, so states at a band's very edge aren't sampled; a negative barrier means that the Fermi level lies in the band, and its size is rough", "VASP supplied the band edges' small steps from the k-mesh to the true extrema, and the spin–orbit shift", "the comparison with measurements above has no II–VI crystal; in a separate one, electron barriers on ZnS, ZnTe and CdTe were nearly 0.4 eV too low"], "caution": "Some of these results are doubtful; see the notes after them.", "electron_barrier_eV": 0.72, "hole_barrier_eV": 1.57, "hse06_band_gap_eV": 2.29, "interface_energy_J_per_m2": 0.07, "interface_energy_with_no_reservoir_J_per_m2": 0.92, "values_are": "means over the cells", "cells_without_a_result": 0, "barrier_standard_error_eV": 0.15, "barrier_standard_error_is": "from the difference between a cell's two interfaces", "chemical_potentials_against_the_elements_eV": {"Zn": -0.85, "Se": -0.85, "Ti": -0.35, "Pd": -0.7}, "cells": [{"contact_face": "(001)", "contact_strains_percent": [2.1, 2.1], "area_angstrom2": 80.3, "formula": "Pd17Se46Ti48Zn39", "electron_barrier_eV": 0.62, "hole_barrier_eV": 1.67, "interface_energy_J_per_m2": 0.1, "rough_electron_barriers_at_the_semiconductors_upper_and_lower_faces_from_the_field_in_its_middle_eV": [0.98, 0.26], "k_mesh": [4, 4, 1], "largest_force_eV_per_angstrom": 0.108, "relaxation_settled": true, "thickest_mixed_layer_angstrom": 0.5, "contact_atoms": 65, "contact_atoms_over_3.6_angstrom_from_the_semiconductors": 37, "structure_from_the_learned_potential": {"lattice_angstrom": [[4.007, 8.015, 0.0], [-8.015, 4.007, 0.0], [-0.579, -4.246, 37.135]], "species": ["Pd", "Pd", "Pd", "Pd", "Pd", "Pd", "Pd", "Pd", "Ti", "Ti", "Ti", "Ti", "Ti", "Ti", "Ti", "Ti", "Ti", "Ti", "Ti", "Ti", "Ti", "Ti", "Ti", "Ti", "Se", "Se", "Se", "Se", "Se", "Se", "Zn", "Zn", "Zn", "Zn", "Zn", "Se", "Se", "Se", "Se", "Se", "Zn", "Zn", "Zn", "Zn", "Zn", "Se", "Se", "Se", "Se", "Se", "Zn", "Zn", "Zn", "Zn", "Zn", "Se", "Se", "Se", "Se", "Se", "Zn", "Zn", "Zn", "Zn", "Zn", "Se", "Se", "Se", "Se", "Se", "Zn", "Zn", "Zn", "Zn", "Zn", "Se", "Se", "Se", "Se", "Se", "Zn", "Zn", "Zn", "Zn", "Zn", "Se", "Se", "Se", "Se", "Se", "Zn", "Zn", "Zn", "Zn", "Zn", "Se", "Se", "Se", "Se", "Se", "Zn", "Zn", "Zn", "Zn", "Pd", "Se", "Se", "Se", "Se", "Se", "Ti", "Ti", "Ti", "Ti", "Ti", "Ti", "Ti", "Ti", "Ti", "Ti", "Ti", "Ti", "Ti", "Ti", "Ti", "Ti", "Pd", "Pd", "Pd", "Pd", "Pd", "Pd", "Pd", "Pd", "Ti", "Ti", "Ti", "Ti", "Ti", "Ti", "Ti", "Ti", "Ti", "Ti", "Ti", "Ti", "Ti", "Ti", "Ti", "Ti"], "cartesian_positions_angstrom": [[-3.247, 9.521, -16.274], [-4.165, 2.549, -16.271], [0.89, 7.555, -16.266], [-2.288, 6.49, -16.263], [-5.174, 5.611, -16.248], [-0.281, 0.566, -16.246], [1.893, 4.555, -16.247], [-1.301, 3.502, -16.244], [-6.224, 3.567, -14.81], [-0.194, 5.516, -14.795], [-1.185, 8.496, -14.816], [0.776, 2.586, -14.72], [2.815, 6.535, -14.642], [-3.226, 4.524, -14.616], [-4.197, 7.559, -14.614], [-2.239, 1.544, -14.616], [-3.057, 9.581, -13.081], [-0.171, 0.556, -13.063], [-5.265, 5.531, -13.052], [-4.357, 2.46, -13.04], [-2.117, 6.544, -13.031], [0.732, 7.5, -13.031], [1.776, 4.568, -12.922], [-1.21, 3.581, -12.895], [-4.108, 7.575, -11.905], [-2.313, 1.496, -11.913], [2.984, 6.583, -11.865], [-3.348, 4.502, -11.873], [0.809, 2.462, -11.711], [-0.225, 5.704, -11.401], [-6.085, 3.265, -11.097], [-1.431, 8.792, -11.053], [1.731, 6.141, -9.65], [-1.717, 5.87, -9.313], [-6.308, 6.115, -9.438], [-1.924, 8.097, -8.613], [-6.04, 3.937, -8.638], [1.957, 8.2, -8.575], [-1.979, 3.727, -8.533], [1.998, 4.143, -8.351], [3.904, 7.979, -7.155], [-3.942, 3.989, -7.136], [0.074, 8.045, -7.077], [-3.907, 8.041, -7.065], [-0.129, 3.999, -6.973], [-0.02, 10.04, -5.677], [-4.002, 6.003, -5.73], [-3.989, 10.035, -5.691], [0.013, 1.947, -5.678], [-0.013, 6.039, -5.665], [2.004, 6.011, -4.25], [-2.004, 2.004, -4.25], [-2.004, 6.011, -4.25], [-2.004, 10.018, -4.25], [-6.011, 6.011, -4.25], [2.004, 8.014, -2.834], [-2.004, 4.007, -2.834], [-2.004, 8.014, -2.834], [-6.011, 4.007, -2.834], [-6.011, 8.014, -2.834], [-4.007, 8.014, -1.417], [0.0, 0.0, -1.417], [0.0, 4.007, -1.417], [0.0, 8.014, -1.417], [-4.007, 4.007, -1.417], [-4.007, 10.018, 0.0], [0.0, 2.004, 0.0], [0.0, 6.011, 0.0], [0.0, 10.018, 0.0], [-4.007, 6.011, 0.0], [-2.004, 6.011, 1.417], [-2.004, 10.018, 1.417], [-6.011, 6.011, 1.417], [2.004, 6.011, 1.417], [-2.004, 2.004, 1.417], [-2.004, 8.014, 2.834], [-6.011, 4.007, 2.834], [-6.011, 8.014, 2.834], [2.004, 8.014, 2.834], [-2.004, 4.007, 2.834], [0.0, 4.007, 4.25], [0.0, 8.014, 4.25], [-4.007, 4.007, 4.25], [-4.007, 8.014, 4.25], [0.0, 0.0, 4.25], [0.022, 6.021, 5.661], [-0.002, 10.016, 5.711], [-4.04, 5.995, 5.666], [-4.018, 10.026, 5.652], [0.009, 1.998, 5.688], [-2.01, 5.975, 7.027], [-2.043, 9.909, 7.06], [-1.986, 2.062, 7.118], [2.028, 5.96, 7.111], [-6.011, 6.128, 7.128], [-1.758, 4.04, 8.518], [-2.305, 7.954, 8.495], [-6.143, 3.987, 8.513], [2.116, 7.994, 8.58], [1.93, 4.053, 8.562], [-3.93, 4.207, 9.209], [-0.114, 7.749, 9.131], [-4.996, 8.755, 10.601], [-7.225, 3.946, 10.732], [2.352, 7.232, 11.193], [-3.934, 5.404, 11.502], [-0.67, 6.342, 11.585], [-2.775, 2.249, 11.661], [0.35, 3.216, 11.666], [-1.888, 9.394, 11.685], [-1.764, 4.318, 12.668], [-0.697, 1.174, 12.788], [0.227, 8.312, 12.798], [-2.868, 7.349, 12.777], [-4.869, 3.373, 12.798], [1.362, 5.285, 12.819], [-3.911, 10.309, 12.856], [-5.778, 6.296, 12.936], [-2.775, 2.32, 14.398], [-0.778, 6.301, 14.395], [0.205, 3.296, 14.43], [-1.804, 9.331, 14.43], [-3.762, 5.305, 14.485], [2.193, 7.314, 14.534], [-6.799, 4.285, 14.574], [-4.782, 8.291, 14.592], [-1.759, 4.299, 16.017], [0.174, 8.343, 16.022], [-4.749, 3.281, 16.043], [-2.712, 7.312, 16.036], [-0.802, 1.34, 16.047], [1.165, 5.28, 16.053], [-5.828, 6.301, 16.08], [-3.785, 10.306, 16.082], [-2.78, 2.291, 17.622], [2.209, 7.312, 17.624], [-6.8, 4.297, 17.647], [-1.796, 9.32, 17.632], [-0.787, 6.305, 17.62], [0.211, 3.288, 17.641], [-4.786, 8.308, 17.637], [-3.777, 5.312, 17.607], [-4.776, 3.305, 19.265], [0.198, 8.308, 19.275], [-0.789, 1.288, 19.314], [-3.8, 10.322, 19.314], [-2.79, 7.316, 19.297], [-1.784, 4.292, 19.289], [1.209, 5.304, 19.269], [-5.772, 6.308, 19.281]]}, "structure_relaxed_in_r2scan": {"lattice_angstrom": [[4.007, 8.015, 0.0], [-8.015, 4.007, 0.0], [-0.576, -4.241, 37.215]], "species": ["Pd", "Pd", "Pd", "Pd", "Pd", "Pd", "Pd", "Pd", "Ti", "Ti", "Ti", "Ti", "Ti", "Ti", "Ti", "Ti", "Ti", "Ti", "Ti", "Ti", "Ti", "Ti", "Ti", "Ti", "Se", "Se", "Se", "Se", "Se", "Se", "Zn", "Zn", "Zn", "Zn", "Zn", "Se", "Se", "Se", "Se", "Se", "Zn", "Zn", "Zn", "Zn", "Zn", "Se", "Se", "Se", "Se", "Se", "Zn", "Zn", "Zn", "Zn", "Zn", "Se", "Se", "Se", "Se", "Se", "Zn", "Zn", "Zn", "Zn", "Zn", "Se", "Se", "Se", "Se", "Se", "Zn", "Zn", "Zn", "Zn", "Zn", "Se", "Se", "Se", "Se", "Se", "Zn", "Zn", "Zn", "Zn", "Zn", "Se", "Se", "Se", "Se", "Se", "Zn", "Zn", "Zn", "Zn", "Zn", "Se", "Se", "Se", "Se", "Se", "Zn", "Zn", "Zn", "Zn", "Pd", "Se", "Se", "Se", "Se", "Se", "Ti", "Ti", "Ti", "Ti", "Ti", "Ti", "Ti", "Ti", "Ti", "Ti", "Ti", "Ti", "Ti", "Ti", "Ti", "Ti", "Pd", "Pd", "Pd", "Pd", "Pd", "Pd", "Pd", "Pd", "Ti", "Ti", "Ti", "Ti", "Ti", "Ti", "Ti", "Ti", "Ti", "Ti", "Ti", "Ti", "Ti", "Ti", "Ti", "Ti"], "cartesian_positions_angstrom": [[-3.246, 9.533, -16.298], [-4.183, 2.54, -16.298], [0.856, 7.569, -16.278], [-2.283, 6.514, -16.275], [-5.179, 5.564, -16.269], [-0.258, 0.53, -16.268], [1.881, 4.55, -16.269], [-1.298, 3.496, -16.273], [-6.221, 3.552, -14.852], [-0.208, 5.515, -14.838], [-1.202, 8.51, -14.848], [0.772, 2.569, -14.795], [2.789, 6.527, -14.659], [-3.209, 4.523, -14.635], [-4.219, 7.547, -14.635], [-2.218, 1.543, -14.634], [-3.076, 9.586, -13.088], [-0.141, 0.556, -13.054], [-5.288, 5.521, -13.065], [-4.36, 2.458, -13.048], [-2.105, 6.547, -13.044], [0.696, 7.49, -13.043], [1.743, 4.534, -12.917], [-1.175, 3.582, -12.883], [-4.066, 7.59, -11.873], [-2.332, 1.479, -11.901], [2.967, 6.578, -11.841], [-3.363, 4.488, -11.862], [0.822, 2.433, -11.596], [-0.222, 5.713, -11.309], [-6.118, 3.299, -11.15], [-1.418, 8.833, -11.091], [1.748, 6.147, -9.655], [-1.663, 5.864, -9.256], [-6.4, 6.136, -9.357], [-1.926, 8.104, -8.631], [-6.044, 3.94, -8.644], [1.972, 8.215, -8.559], [-1.979, 3.712, -8.505], [2.011, 4.169, -8.301], [3.919, 7.972, -7.161], [-3.96, 3.99, -7.146], [0.072, 8.056, -7.096], [-3.883, 8.034, -7.056], [-0.132, 4.003, -6.956], [-0.021, 10.037, -5.662], [-3.999, 5.999, -5.711], [-3.985, 10.034, -5.67], [0.012, 1.945, -5.661], [-0.014, 6.055, -5.652], [2.004, 6.011, -4.25], [-2.004, 2.004, -4.25], [-2.004, 6.011, -4.25], [-2.004, 10.018, -4.25], [-6.011, 6.011, -4.25], [2.004, 8.014, -2.834], [-2.004, 4.007, -2.834], [-2.004, 8.014, -2.834], [-6.011, 4.007, -2.834], [-6.011, 8.014, -2.834], [-4.007, 8.014, -1.417], [0.0, 0.0, -1.417], [0.0, 4.007, -1.417], [0.0, 8.014, -1.417], [-4.007, 4.007, -1.417], [-4.007, 10.018, 0.0], [0.0, 2.004, 0.0], [0.0, 6.011, 0.0], [0.0, 10.018, 0.0], [-4.007, 6.011, 0.0], [-2.004, 6.011, 1.417], [-2.004, 10.018, 1.417], [-6.011, 6.011, 1.417], [2.004, 6.011, 1.417], [-2.004, 2.004, 1.417], [-2.004, 8.014, 2.834], [-6.011, 4.007, 2.834], [-6.011, 8.014, 2.834], [2.004, 8.014, 2.834], [-2.004, 4.007, 2.834], [0.0, 4.007, 4.25], [0.0, 8.014, 4.25], [-4.007, 4.007, 4.25], [-4.007, 8.014, 4.25], [0.0, 0.0, 4.25], [0.029, 6.021, 5.64], [-0.006, 10.02, 5.678], [-4.037, 6.0, 5.651], [-4.015, 10.022, 5.635], [0.006, 2.002, 5.663], [-1.999, 5.987, 7.022], [-2.033, 9.907, 7.061], [-2.002, 2.067, 7.103], [2.034, 5.957, 7.114], [-6.02, 6.143, 7.126], [-1.745, 4.044, 8.492], [-2.27, 7.958, 8.493], [-6.141, 3.994, 8.485], [2.117, 8.014, 8.515], [1.923, 4.059, 8.567], [-3.928, 4.284, 9.153], [-0.079, 7.738, 9.199], [-4.901, 8.819, 10.565], [-7.244, 3.912, 10.712], [2.335, 7.224, 11.134], [-3.944, 5.396, 11.432], [-0.646, 6.342, 11.55], [-2.768, 2.229, 11.627], [0.369, 3.202, 11.637], [-1.895, 9.388, 11.669], [-1.775, 4.31, 12.653], [-0.709, 1.159, 12.768], [0.239, 8.305, 12.821], [-2.873, 7.331, 12.758], [-4.861, 3.373, 12.801], [1.378, 5.292, 12.795], [-3.92, 10.316, 12.829], [-5.77, 6.28, 12.942], [-2.768, 2.318, 14.415], [-0.783, 6.289, 14.418], [0.197, 3.299, 14.424], [-1.806, 9.316, 14.426], [-3.76, 5.296, 14.523], [2.209, 7.305, 14.558], [-6.812, 4.285, 14.596], [-4.784, 8.302, 14.601], [-1.766, 4.3, 16.049], [0.204, 8.325, 16.031], [-4.768, 3.271, 16.03], [-2.736, 7.301, 16.036], [-0.812, 1.334, 16.061], [1.172, 5.29, 16.053], [-5.822, 6.303, 16.059], [-3.771, 10.297, 16.099], [-2.796, 2.297, 17.651], [2.227, 7.307, 17.66], [-6.804, 4.3, 17.689], [-1.79, 9.312, 17.662], [-0.788, 6.31, 17.65], [0.222, 3.292, 17.666], [-4.791, 8.308, 17.683], [-3.803, 5.309, 17.652], [-4.785, 3.298, 19.306], [0.21, 8.311, 19.312], [-0.795, 1.3, 19.333], [-3.794, 10.314, 19.343], [-2.786, 7.304, 19.313], [-1.793, 4.3, 19.309], [1.212, 5.305, 19.305], [-5.792, 6.308, 19.317]]}}, {"contact_face": "(001)", "contact_strains_percent": [-3.7, -3.7], "area_angstrom2": 80.3, "formula": "Pd27Se47Ti54Zn38", "electron_barrier_eV": 0.89, "hole_barrier_eV": 1.4, "interface_energy_J_per_m2": -0.11, "rough_electron_barriers_at_the_semiconductors_upper_and_lower_faces_from_the_field_in_its_middle_eV": [0.82, 0.96], "k_mesh": [4, 4, 1], "largest_force_eV_per_angstrom": 0.102, "relaxation_settled": true, "thickest_mixed_layer_angstrom": 0.0, "contact_atoms": 81, "contact_atoms_over_3.6_angstrom_from_the_semiconductors": 51, "structure_from_the_learned_potential": {"lattice_angstrom": [[4.007, 8.015, 0.0], [-8.015, 4.007, 0.0], [4.041, 2.191, 40.926]], "species": ["Pd", "Pd", "Pd", "Pd", "Pd", "Pd", "Pd", "Pd", "Pd", "Ti", "Ti", "Ti", "Ti", "Ti", "Ti", "Ti", "Ti", "Ti", "Se", "Se", "Se", "Se", "Se", "Se", "Zn", "Zn", "Zn", "Zn", "Se", "Se", "Se", "Se", "Se", "Zn", "Zn", "Zn", "Zn", "Zn", "Se", "Se", "Se", "Se", "Se", "Zn", "Zn", "Zn", "Zn", "Zn", "Se", "Se", "Se", "Se", "Se", "Zn", "Zn", "Zn", "Zn", "Zn", "Se", "Se", "Se", "Se", "Se", "Zn", "Zn", "Zn", "Zn", "Zn", "Se", "Se", "Se", "Se", "Se", "Zn", "Zn", "Zn", "Zn", "Zn", "Se", "Se", "Se", "Se", "Se", "Zn", "Zn", "Zn", "Zn", "Zn", "Se", "Se", "Se", "Se", "Se", "Zn", "Zn", "Zn", "Zn", "Se", "Se", "Se", "Se", "Se", "Se", "Ti", "Ti", "Ti", "Ti", "Ti", "Ti", "Ti", "Ti", "Ti", "Pd", "Pd", "Pd", "Pd", "Pd", "Pd", "Pd", "Pd", "Pd", "Ti", "Ti", "Ti", "Ti", "Ti", "Ti", "Ti", "Ti", "Ti", "Ti", "Ti", "Ti", "Ti", "Ti", "Ti", "Ti", "Ti", "Ti", "Pd", "Pd", "Pd", "Pd", "Pd", "Pd", "Pd", "Pd", "Pd", "Ti", "Ti", "Ti", "Ti", "Ti", "Ti", "Ti", "Ti", "Ti", "Ti", "Ti", "Ti", "Ti", "Ti", "Ti", "Ti", "Ti", "Ti"], "cartesian_positions_angstrom": [[-0.573, 4.434, -15.136], [-3.225, 12.407, -15.062], [-4.562, 9.799, -15.051], [-0.548, 11.096, -15.088], [0.787, 7.089, -15.09], [-3.222, 5.722, -15.067], [2.097, 9.752, -15.065], [-5.9, 7.091, -14.853], [-1.871, 8.44, -14.828], [0.012, 2.402, -13.355], [-3.893, 7.771, -13.312], [0.213, 9.089, -13.23], [-1.238, 6.242, -13.187], [2.752, 7.773, -13.067], [-2.564, 10.594, -13.112], [-2.586, 3.689, -13.095], [1.409, 5.236, -13.172], [-5.138, 4.954, -13.145], [-4.454, 9.562, -11.615], [-3.2, 12.842, -11.601], [-0.536, 10.797, -11.557], [-0.424, 4.159, -11.677], [-3.353, 6.045, -11.556], [0.493, 7.188, -11.576], [1.929, 9.556, -10.924], [-6.237, 5.814, -9.48], [2.095, 6.072, -9.666], [-2.254, 5.97, -9.268], [-2.005, 8.177, -8.63], [2.076, 8.196, -8.612], [-5.959, 3.777, -8.418], [-6.055, 7.976, -8.49], [-2.047, 3.778, -8.539], [-7.945, 4.04, -7.079], [-0.041, 8.048, -7.182], [-3.894, 8.019, -7.091], [-3.991, 3.979, -7.026], [-0.119, 4.013, -7.06], [0.009, 9.971, -5.65], [-3.997, 6.024, -5.67], [-4.03, 10.025, -5.686], [-0.003, 2.017, -5.654], [0.007, 6.046, -5.718], [2.004, 6.011, -4.25], [-2.004, 2.004, -4.25], [-2.004, 6.011, -4.25], [-2.004, 10.018, -4.25], [-6.011, 6.011, -4.25], [2.004, 8.014, -2.834], [-2.004, 4.007, -2.834], [-2.004, 8.014, -2.834], [-6.011, 4.007, -2.834], [-6.011, 8.014, -2.834], [-4.007, 8.014, -1.417], [0.0, 0.0, -1.417], [0.0, 4.007, -1.417], [0.0, 8.014, -1.417], [-4.007, 4.007, -1.417], [-4.007, 10.018, 0.0], [0.0, 2.004, 0.0], [0.0, 6.011, 0.0], [0.0, 10.018, 0.0], [-4.007, 6.011, 0.0], [-2.004, 6.011, 1.417], [-2.004, 10.018, 1.417], [-6.011, 6.011, 1.417], [2.004, 6.011, 1.417], [-2.004, 2.004, 1.417], [-2.004, 8.014, 2.834], [-6.011, 4.007, 2.834], [-6.011, 8.014, 2.834], [2.004, 8.014, 2.834], [-2.004, 4.007, 2.834], [0.0, 4.007, 4.25], [0.0, 8.014, 4.25], [-4.007, 4.007, 4.25], [-4.007, 8.014, 4.25], [0.0, 0.0, 4.25], [0.034, 5.998, 5.712], [-0.034, 10.01, 5.642], [-4.041, 6.035, 5.696], [-4.025, 9.995, 5.678], [0.045, 2.025, 5.67], [-2.01, 1.833, 6.952], [-2.006, 6.201, 7.034], [-6.007, 5.947, 7.169], [-2.018, 10.012, 7.099], [2.042, 6.078, 7.16], [-2.132, 3.983, 8.284], [-6.272, 3.978, 8.521], [2.25, 8.045, 8.539], [-2.132, 8.054, 8.6], [-5.97, 8.01, 8.789], [0.072, 8.084, 9.33], [-0.175, 4.132, 9.529], [-4.174, 3.939, 9.459], [-5.63, 7.984, 11.341], [-3.234, 6.874, 11.787], [-4.383, 3.654, 11.861], [-4.392, 10.378, 11.742], [-7.336, 5.502, 11.755], [-0.514, 4.989, 11.787], [0.628, 8.231, 11.816], [1.496, 5.97, 13.285], [2.858, 8.455, 13.287], [-5.19, 5.91, 13.31], [-2.594, 11.38, 13.318], [-1.21, 7.208, 13.367], [-2.584, 4.77, 13.381], [-3.928, 8.617, 13.5], [0.306, 3.271, 13.462], [0.113, 9.916, 13.587], [-1.818, 2.6, 15.005], [-1.884, 9.286, 15.146], [-5.856, 7.944, 15.26], [-0.513, 5.292, 15.238], [-3.197, 6.599, 15.318], [0.834, 7.919, 15.267], [-4.533, 10.638, 15.289], [-4.549, 3.959, 15.278], [-7.19, 5.251, 15.278], [1.477, 5.932, 16.95], [-3.858, 8.622, 16.98], [-1.185, 7.288, 16.944], [0.119, 3.265, 16.94], [-5.21, 5.944, 16.965], [-2.506, 4.563, 16.928], [2.804, 8.652, 16.934], [-2.524, 11.271, 16.965], [0.166, 9.952, 16.948], [-0.519, 5.264, 18.802], [-5.883, 7.948, 18.802], [-3.191, 6.6, 18.787], [-1.848, 2.605, 18.832], [-7.216, 5.286, 18.804], [-4.522, 3.942, 18.794], [0.821, 7.941, 18.798], [-4.547, 10.627, 18.799], [-1.855, 9.278, 18.802], [-2.531, 4.617, 20.563], [0.151, 3.275, 20.608], [-5.195, 5.944, 20.557], [0.138, 9.948, 20.528], [2.816, 8.606, 20.581], [-2.528, 11.288, 20.527], [-1.192, 7.277, 20.539], [1.481, 5.945, 20.593], [-3.864, 8.613, 20.543], [-0.54, 5.287, 22.324], [-5.852, 7.94, 22.322], [-3.186, 6.609, 22.322], [-1.884, 2.6, 22.292], [-7.195, 5.255, 22.324], [-4.532, 3.926, 22.32], [0.795, 7.959, 22.326], [-4.515, 10.617, 22.327], [-1.85, 9.285, 22.3], [-2.519, 4.574, 24.185], [0.117, 3.26, 24.135], [-5.194, 5.942, 24.162], [0.148, 9.956, 24.207], [2.798, 8.651, 24.168], [-2.506, 11.258, 24.194], [-1.204, 7.304, 24.196], [1.474, 5.934, 24.144], [-3.838, 8.61, 24.158]]}, "structure_relaxed_in_r2scan": {"lattice_angstrom": [[4.007, 8.015, 0.0], [-8.015, 4.007, 0.0], [4.063, 2.198, 40.935]], "species": ["Pd", "Pd", "Pd", "Pd", "Pd", "Pd", "Pd", "Pd", "Pd", "Ti", "Ti", "Ti", "Ti", "Ti", "Ti", "Ti", "Ti", "Ti", "Se", "Se", "Se", "Se", "Se", "Se", "Zn", "Zn", "Zn", "Zn", "Se", "Se", "Se", "Se", "Se", "Zn", "Zn", "Zn", "Zn", "Zn", "Se", "Se", "Se", "Se", "Se", "Zn", "Zn", "Zn", "Zn", "Zn", "Se", "Se", "Se", "Se", "Se", "Zn", "Zn", "Zn", "Zn", "Zn", "Se", "Se", "Se", "Se", "Se", "Zn", "Zn", "Zn", "Zn", "Zn", "Se", "Se", "Se", "Se", "Se", "Zn", "Zn", "Zn", "Zn", "Zn", "Se", "Se", "Se", "Se", "Se", "Zn", "Zn", "Zn", "Zn", "Zn", "Se", "Se", "Se", "Se", "Se", "Zn", "Zn", "Zn", "Zn", "Se", "Se", "Se", "Se", "Se", "Se", "Ti", "Ti", "Ti", "Ti", "Ti", "Ti", "Ti", "Ti", "Ti", "Pd", "Pd", "Pd", "Pd", "Pd", "Pd", "Pd", "Pd", "Pd", "Ti", "Ti", "Ti", "Ti", "Ti", "Ti", "Ti", "Ti", "Ti", "Ti", "Ti", "Ti", "Ti", "Ti", "Ti", "Ti", "Ti", "Ti", "Pd", "Pd", "Pd", "Pd", "Pd", "Pd", "Pd", "Pd", "Pd", "Ti", "Ti", "Ti", "Ti", "Ti", "Ti", "Ti", "Ti", "Ti", "Ti", "Ti", "Ti", "Ti", "Ti", "Ti", "Ti", "Ti", "Ti"], "cartesian_positions_angstrom": [[-0.608, 4.434, -15.121], [-3.25, 12.39, -15.07], [-4.583, 9.785, -15.072], [-0.574, 11.118, -15.095], [0.783, 7.062, -15.097], [-3.242, 5.719, -15.075], [2.075, 9.747, -15.124], [-5.948, 7.077, -14.874], [-1.872, 8.44, -14.858], [-0.084, 2.376, -13.292], [-3.903, 7.761, -13.33], [0.247, 9.122, -13.233], [-1.242, 6.246, -13.156], [2.759, 7.74, -13.054], [-2.598, 10.593, -13.099], [-2.602, 3.745, -13.05], [1.395, 5.234, -13.157], [-5.16, 4.938, -13.129], [-4.468, 9.539, -11.62], [-3.216, 12.812, -11.564], [-0.548, 10.794, -11.533], [-0.411, 4.185, -11.617], [-3.363, 6.028, -11.573], [0.524, 7.223, -11.581], [1.984, 9.652, -10.937], [-6.189, 5.81, -9.475], [2.133, 6.071, -9.666], [-2.241, 5.968, -9.298], [-1.999, 8.175, -8.621], [2.086, 8.21, -8.624], [-5.959, 3.769, -8.397], [-6.052, 7.976, -8.479], [-2.054, 3.782, -8.519], [-7.956, 4.047, -7.077], [-0.028, 8.044, -7.191], [-3.883, 8.018, -7.086], [-3.995, 3.973, -7.011], [-0.121, 4.015, -7.052], [0.009, 9.967, -5.638], [-3.997, 6.021, -5.661], [-4.027, 10.026, -5.678], [-0.001, 2.018, -5.641], [0.008, 6.048, -5.709], [2.004, 6.011, -4.25], [-2.004, 2.004, -4.25], [-2.004, 6.011, -4.25], [-2.004, 10.018, -4.25], [-6.011, 6.011, -4.25], [2.004, 8.014, -2.834], [-2.004, 4.007, -2.834], [-2.004, 8.014, -2.834], [-6.011, 4.007, -2.834], [-6.011, 8.014, -2.834], [-4.007, 8.014, -1.417], [0.0, 0.0, -1.417], [0.0, 4.007, -1.417], [0.0, 8.014, -1.417], [-4.007, 4.007, -1.417], [-4.007, 10.018, 0.0], [0.0, 2.004, 0.0], [0.0, 6.011, 0.0], [0.0, 10.018, 0.0], [-4.007, 6.011, 0.0], [-2.004, 6.011, 1.417], [-2.004, 10.018, 1.417], [-6.011, 6.011, 1.417], [2.004, 6.011, 1.417], [-2.004, 2.004, 1.417], [-2.004, 8.014, 2.834], [-6.011, 4.007, 2.834], [-6.011, 8.014, 2.834], [2.004, 8.014, 2.834], [-2.004, 4.007, 2.834], [0.0, 4.007, 4.25], [0.0, 8.014, 4.25], [-4.007, 4.007, 4.25], [-4.007, 8.014, 4.25], [0.0, 0.0, 4.25], [0.041, 6.002, 5.698], [-0.033, 10.01, 5.632], [-4.041, 6.035, 5.684], [-4.019, 9.996, 5.67], [0.046, 2.023, 5.658], [-2.009, 1.827, 6.944], [-2.002, 6.206, 7.024], [-6.011, 5.948, 7.172], [-2.01, 10.018, 7.103], [2.043, 6.071, 7.16], [-2.147, 3.983, 8.275], [-6.275, 3.976, 8.512], [2.258, 8.047, 8.524], [-2.11, 8.057, 8.586], [-5.973, 8.005, 8.776], [0.086, 8.084, 9.341], [-0.182, 4.137, 9.513], [-4.179, 3.959, 9.482], [-5.656, 7.963, 11.318], [-3.235, 6.857, 11.746], [-4.383, 3.646, 11.871], [-4.389, 10.385, 11.708], [-7.327, 5.506, 11.717], [-0.517, 4.997, 11.775], [0.645, 8.228, 11.818], [1.489, 5.987, 13.246], [2.869, 8.456, 13.263], [-5.178, 5.895, 13.273], [-2.596, 11.402, 13.291], [-1.194, 7.177, 13.338], [-2.58, 4.767, 13.362], [-3.989, 8.585, 13.461], [0.371, 3.3, 13.438], [0.123, 9.911, 13.594], [-1.787, 2.604, 15.043], [-1.918, 9.282, 15.127], [-5.862, 7.944, 15.325], [-0.508, 5.305, 15.251], [-3.196, 6.576, 15.304], [0.838, 7.918, 15.262], [-4.553, 10.656, 15.278], [-4.551, 3.956, 15.275], [-7.179, 5.237, 15.272], [1.482, 5.943, 16.972], [-3.858, 8.619, 16.986], [-1.187, 7.292, 16.948], [0.133, 3.263, 16.972], [-5.2, 5.938, 16.975], [-2.512, 4.575, 16.94], [2.81, 8.64, 16.96], [-2.522, 11.271, 16.972], [0.158, 9.949, 16.972], [-0.524, 5.272, 18.772], [-5.87, 7.945, 18.776], [-3.186, 6.602, 18.762], [-1.85, 2.607, 18.82], [-7.205, 5.276, 18.783], [-4.521, 3.938, 18.782], [0.815, 7.944, 18.786], [-4.534, 10.621, 18.777], [-1.858, 9.276, 18.8], [-2.532, 4.617, 20.57], [0.154, 3.273, 20.579], [-5.188, 5.928, 20.562], [0.142, 9.948, 20.552], [2.816, 8.601, 20.569], [-2.522, 11.292, 20.551], [-1.185, 7.272, 20.559], [1.475, 5.955, 20.574], [-3.864, 8.611, 20.56], [-0.53, 5.281, 22.355], [-5.86, 7.943, 22.356], [-3.188, 6.611, 22.358], [-1.864, 2.602, 22.306], [-7.198, 5.264, 22.354], [-4.53, 3.932, 22.343], [0.806, 7.952, 22.346], [-4.522, 10.619, 22.357], [-1.857, 9.282, 22.32], [-2.52, 4.584, 24.172], [0.126, 3.264, 24.137], [-5.193, 5.938, 24.157], [0.15, 9.953, 24.171], [2.807, 8.64, 24.167], [-2.512, 11.265, 24.18], [-1.198, 7.3, 24.179], [1.476, 5.942, 24.149], [-3.847, 8.615, 24.152]]}}, {"contact_face": "(001)", "contact_strains_percent": [6.8, -6.2], "area_angstrom2": 96.3, "formula": "Pd30Se58Ti60Zn48", "electron_barrier_eV": 0.66, "hole_barrier_eV": 1.63, "interface_energy_J_per_m2": 0.21, "rough_electron_barriers_at_the_semiconductors_upper_and_lower_faces_from_the_field_in_its_middle_eV": [0.91, 0.42], "k_mesh": [4, 4, 1], "largest_force_eV_per_angstrom": 0.094, "relaxation_settled": true, "thickest_mixed_layer_angstrom": 0.0, "contact_atoms": 90, "contact_atoms_over_3.6_angstrom_from_the_semiconductors": 53, "structure_from_the_learned_potential": {"lattice_angstrom": [[4.007, 8.015, 0.0], [-8.015, 8.015, 0.0], [3.434, -4.926, 39.944]], "species": ["Ti", "Ti", "Ti", "Ti", "Ti", "Ti", "Ti", "Ti", "Ti", "Ti", "Pd", "Pd", "Pd", "Pd", "Pd", "Pd", "Pd", "Pd", "Pd", "Pd", "Ti", "Ti", "Ti", "Ti", "Ti", "Ti", "Ti", "Ti", "Ti", "Ti", "Se", "Se", "Se", "Se", "Se", "Se", "Se", "Se", "Zn", "Zn", "Zn", "Zn", "Zn", "Zn", "Se", "Se", "Se", "Se", "Se", "Se", "Zn", "Zn", "Zn", "Zn", "Zn", "Zn", "Se", "Se", "Se", "Se", "Se", "Se", "Zn", "Zn", "Zn", "Zn", "Zn", "Zn", "Se", "Se", "Se", "Se", "Se", "Se", "Zn", "Zn", "Zn", "Zn", "Zn", "Zn", "Se", "Se", "Se", "Se", "Se", "Se", "Zn", "Zn", "Zn", "Zn", "Zn", "Zn", "Se", "Se", "Se", "Se", "Se", "Se", "Zn", "Zn", "Zn", "Zn", "Zn", "Zn", "Se", "Se", "Se", "Se", "Se", "Se", "Zn", "Zn", "Zn", "Zn", "Zn", "Zn", "Se", "Se", "Se", "Se", "Se", "Se", "Zn", "Zn", "Zn", "Zn", "Zn", "Se", "Se", "Se", "Se", "Zn", "Se", "Se", "Se", "Se", "Ti", "Ti", "Ti", "Ti", "Ti", "Ti", "Ti", "Ti", "Ti", "Ti", "Pd", "Pd", "Pd", "Pd", "Pd", "Pd", "Pd", "Pd", "Pd", "Pd", "Ti", "Ti", "Ti", "Ti", "Ti", "Ti", "Ti", "Ti", "Ti", "Ti", "Ti", "Ti", "Ti", "Ti", "Ti", "Ti", "Ti", "Ti", "Ti", "Ti", "Pd", "Pd", "Pd", "Pd", "Pd", "Pd", "Pd", "Pd", "Pd", "Pd", "Ti", "Ti", "Ti", "Ti", "Ti", "Ti", "Ti", "Ti", "Ti", "Ti"], "cartesian_positions_angstrom": [[-4.629, 10.438, -16.633], [0.586, 1.682, -16.631], [1.763, 8.92, -16.619], [-1.798, 11.209, -16.619], [-1.04, 8.081, -16.58], [-3.856, 7.248, -16.554], [-2.998, 4.035, -16.58], [-2.628, 14.46, -16.535], [2.589, 5.665, -16.532], [-0.19, 4.859, -16.55], [-3.58, 12.342, -15.086], [-2.021, 6.07, -15.065], [3.539, 7.794, -15.078], [-1.222, 2.809, -15.034], [-2.827, 9.289, -15.031], [-4.795, 5.088, -15.021], [1.611, 3.588, -14.971], [0.758, 7.033, -15.015], [-0.012, 10.066, -14.973], [-5.654, 8.531, -14.981], [-2.728, 14.433, -13.371], [2.687, 5.696, -13.355], [-3.927, 7.212, -13.331], [-0.127, 4.892, -13.328], [-4.691, 10.479, -13.223], [0.632, 1.628, -13.226], [-3.109, 3.987, -13.063], [-0.949, 8.122, -13.076], [-1.972, 11.236, -13.035], [1.922, 8.864, -12.994], [-5.004, 5.406, -11.797], [-2.03, 6.062, -12.024], [-0.938, 2.999, -11.81], [-3.988, 12.39, -11.679], [0.955, 6.668, -11.763], [-3.124, 9.13, -11.757], [-0.033, 10.063, -11.632], [-4.062, 15.74, -11.683], [1.669, 3.264, -11.178], [-5.767, 8.856, -11.158], [-1.696, 9.913, -9.781], [-5.791, 5.826, -9.545], [-2.007, 5.959, -9.572], [1.765, 6.254, -9.448], [1.839, 4.006, -8.714], [-5.896, 8.032, -8.718], [-2.108, 3.87, -8.567], [2.047, 8.339, -8.516], [-2.045, 11.842, -8.362], [-1.86, 7.992, -8.36], [-4.181, 12.008, -7.133], [-8.021, 8.037, -7.148], [-0.144, 3.991, -7.143], [-3.992, 8.033, -7.109], [0.074, 12.028, -7.004], [0.214, 8.01, -6.97], [0.026, 2.007, -5.703], [0.014, 5.966, -5.673], [0.002, 10.027, -5.618], [-4.02, 6.048, -5.68], [-4.041, 10.026, -5.708], [-4.009, 14.025, -5.748], [-6.011, 6.011, -4.25], [-6.011, 10.018, -4.25], [2.004, 6.011, -4.25], [-2.004, 2.004, -4.25], [-2.004, 6.011, -4.25], [-2.004, 10.018, -4.25], [-6.011, 8.014, -2.834], [-6.011, 12.022, -2.834], [2.004, 8.014, -2.834], [-2.004, 4.007, -2.834], [-2.004, 8.014, -2.834], [-2.004, 12.022, -2.834], [-4.007, 4.007, -1.417], [-4.007, 8.014, -1.417], [-4.007, 12.022, -1.417], [-8.014, 8.014, -1.417], [0.0, 4.007, -1.417], [0.0, 8.014, -1.417], [-4.007, 6.011, 0.0], [-4.007, 10.018, 0.0], [-4.007, 14.025, 0.0], [0.0, 2.004, 0.0], [0.0, 6.011, 0.0], [0.0, 10.018, 0.0], [-2.004, 2.004, 1.417], [-2.004, 6.011, 1.417], [-2.004, 10.018, 1.417], [-6.011, 6.011, 1.417], [-6.011, 10.018, 1.417], [2.004, 6.011, 1.417], [-2.004, 4.007, 2.834], [-2.004, 8.014, 2.834], [-2.004, 12.022, 2.834], [-6.011, 8.014, 2.834], [-6.011, 12.022, 2.834], [2.004, 8.014, 2.834], [-8.014, 8.014, 4.25], [0.0, 4.007, 4.25], [0.0, 8.014, 4.25], [-4.007, 4.007, 4.25], [-4.007, 8.014, 4.25], [-4.007, 12.022, 4.25], [-0.005, 1.999, 5.705], [-0.032, 6.002, 5.683], [-0.002, 10.027, 5.689], [-4.05, 6.001, 5.677], [-4.002, 10.018, 5.637], [-3.956, 14.038, 5.662], [2.032, 6.117, 6.991], [-2.032, 10.205, 7.068], [-5.966, 9.794, 7.069], [-2.063, 6.023, 7.06], [1.984, 9.868, 7.106], [-6.009, 6.065, 7.212], [-5.856, 11.978, 8.285], [-2.182, 8.092, 8.386], [-1.822, 12.073, 8.604], [2.109, 7.952, 8.588], [-2.037, 3.987, 8.604], [-6.121, 8.013, 8.674], [-0.07, 7.918, 9.366], [0.158, 3.962, 9.448], [-3.902, 12.078, 9.687], [-4.113, 7.831, 9.992], [-2.646, 4.371, 10.97], [-3.699, 10.133, 11.614], [-0.535, 10.846, 11.783], [-0.519, 7.409, 11.76], [-4.632, 13.27, 11.788], [-3.011, 6.628, 11.82], [0.282, 4.165, 11.867], [-6.636, 9.132, 12.116], [2.414, 8.563, 11.989], [-5.643, 6.016, 12.484], [-5.546, 11.234, 13.164], [1.424, 6.313, 13.149], [-4.591, 8.215, 13.182], [-3.803, 15.189, 13.227], [-2.786, 11.889, 13.206], [-1.956, 8.914, 13.235], [-0.431, 2.304, 13.449], [-1.204, 5.499, 13.415], [0.65, 9.429, 13.484], [-3.859, 4.571, 13.486], [-2.984, 6.88, 14.946], [-5.816, 6.035, 15.117], [-2.186, 3.392, 15.107], [-4.636, 13.184, 15.111], [-3.791, 9.989, 15.125], [0.604, 4.35, 15.144], [-6.589, 9.125, 15.142], [-0.174, 7.492, 15.164], [2.615, 8.286, 15.208], [-1.025, 10.762, 15.213], [-3.981, 4.779, 16.647], [-2.813, 12.012, 16.646], [-1.232, 5.518, 16.667], [-5.601, 11.153, 16.655], [-4.767, 7.946, 16.658], [1.601, 6.311, 16.706], [-3.598, 15.152, 16.687], [-1.99, 8.73, 16.676], [-0.381, 2.301, 16.698], [0.795, 9.513, 16.73], [-0.215, 7.517, 18.423], [-2.2, 3.53, 18.393], [-0.998, 10.777, 18.387], [-3.001, 6.743, 18.424], [-5.788, 5.952, 18.376], [-4.596, 13.147, 18.428], [-3.789, 9.97, 18.374], [-6.587, 9.142, 18.39], [2.607, 8.326, 18.425], [0.605, 4.318, 18.413], [0.799, 9.545, 20.004], [-1.201, 5.519, 20.036], [-3.992, 4.724, 20.028], [-1.999, 8.788, 20.004], [-4.796, 7.997, 20.008], [-3.591, 15.19, 20.012], [-2.782, 11.934, 20.021], [-5.592, 11.106, 20.016], [-0.392, 2.299, 20.01], [1.599, 6.343, 20.026], [-0.2, 7.554, 21.632], [-2.199, 3.498, 21.63], [-0.99, 10.738, 21.643], [-2.992, 6.774, 21.621], [-5.791, 5.969, 21.585], [-4.597, 13.15, 21.586], [-3.793, 9.95, 21.651], [-6.604, 9.143, 21.655], [2.606, 8.337, 21.643], [0.606, 4.3, 21.601]]}, "structure_relaxed_in_r2scan": {"lattice_angstrom": [[4.007, 8.015, 0.0], [-8.015, 8.015, 0.0], [3.438, -4.933, 39.972]], "species": ["Ti", "Ti", "Ti", "Ti", "Ti", "Ti", "Ti", "Ti", "Ti", "Ti", "Pd", "Pd", "Pd", "Pd", "Pd", "Pd", "Pd", "Pd", "Pd", "Pd", "Ti", "Ti", "Ti", "Ti", "Ti", "Ti", "Ti", "Ti", "Ti", "Ti", "Se", "Se", "Se", "Se", "Se", "Se", "Se", "Se", "Zn", "Zn", "Zn", "Zn", "Zn", "Zn", "Se", "Se", "Se", "Se", "Se", "Se", "Zn", "Zn", "Zn", "Zn", "Zn", "Zn", "Se", "Se", "Se", "Se", "Se", "Se", "Zn", "Zn", "Zn", "Zn", "Zn", "Zn", "Se", "Se", "Se", "Se", "Se", "Se", "Zn", "Zn", "Zn", "Zn", "Zn", "Zn", "Se", "Se", "Se", "Se", "Se", "Se", "Zn", "Zn", "Zn", "Zn", "Zn", "Zn", "Se", "Se", "Se", "Se", "Se", "Se", "Zn", "Zn", "Zn", "Zn", "Zn", "Zn", "Se", "Se", "Se", "Se", "Se", "Se", "Zn", "Zn", "Zn", "Zn", "Zn", "Zn", "Se", "Se", "Se", "Se", "Se", "Se", "Zn", "Zn", "Zn", "Zn", "Zn", "Se", "Se", "Se", "Se", "Zn", "Se", "Se", "Se", "Se", "Ti", "Ti", "Ti", "Ti", "Ti", "Ti", "Ti", "Ti", "Ti", "Ti", "Pd", "Pd", "Pd", "Pd", "Pd", "Pd", "Pd", "Pd", "Pd", "Pd", "Ti", "Ti", "Ti", "Ti", "Ti", "Ti", "Ti", "Ti", "Ti", "Ti", "Ti", "Ti", "Ti", "Ti", "Ti", "Ti", "Ti", "Ti", "Ti", "Ti", "Pd", "Pd", "Pd", "Pd", "Pd", "Pd", "Pd", "Pd", "Pd", "Pd", "Ti", "Ti", "Ti", "Ti", "Ti", "Ti", "Ti", "Ti", "Ti", "Ti"], "cartesian_positions_angstrom": [[-4.628, 10.44, -16.651], [0.58, 1.687, -16.647], [1.761, 8.927, -16.634], [-1.805, 11.204, -16.636], [-1.044, 8.082, -16.565], [-3.862, 7.251, -16.519], [-2.997, 4.038, -16.564], [-2.637, 14.469, -16.508], [2.593, 5.668, -16.509], [-0.188, 4.86, -16.518], [-3.57, 12.29, -15.076], [-2.016, 6.066, -15.08], [3.53, 7.853, -15.071], [-1.229, 2.781, -15.025], [-2.827, 9.309, -15.028], [-4.8, 5.039, -15.003], [1.615, 3.55, -14.933], [0.759, 7.073, -14.997], [-0.016, 10.069, -14.976], [-5.66, 8.582, -14.943], [-2.713, 14.357, -13.402], [2.71, 5.801, -13.386], [-3.968, 7.19, -13.32], [-0.085, 4.94, -13.324], [-4.63, 10.497, -13.245], [0.577, 1.625, -13.246], [-3.166, 3.994, -13.067], [-0.918, 8.169, -13.088], [-1.917, 11.223, -13.064], [1.881, 8.878, -13.024], [-5.002, 5.412, -11.734], [-2.024, 6.078, -12.075], [-0.858, 3.061, -11.755], [-4.002, 12.396, -11.694], [0.954, 6.658, -11.706], [-3.147, 9.111, -11.712], [-0.018, 10.08, -11.546], [-4.069, 15.732, -11.701], [1.704, 3.249, -11.206], [-5.756, 8.794, -11.266], [-1.734, 9.91, -9.761], [-5.804, 5.829, -9.506], [-2.009, 5.954, -9.632], [1.796, 6.242, -9.427], [1.852, 3.986, -8.711], [-5.91, 8.052, -8.729], [-2.116, 3.874, -8.559], [2.05, 8.342, -8.485], [-2.049, 11.833, -8.322], [-1.859, 7.967, -8.35], [-4.197, 12.006, -7.12], [-8.005, 8.034, -7.147], [-0.143, 3.99, -7.16], [-4.01, 8.031, -7.125], [0.08, 12.032, -6.993], [0.215, 8.001, -6.96], [0.026, 2.011, -5.69], [0.014, 5.956, -5.662], [0.003, 10.023, -5.609], [-4.021, 6.054, -5.666], [-4.041, 10.017, -5.692], [-4.008, 14.026, -5.73], [-6.011, 6.011, -4.25], [-6.011, 10.018, -4.25], [2.004, 6.011, -4.25], [-2.004, 2.004, -4.25], [-2.004, 6.011, -4.25], [-2.004, 10.018, -4.25], [-6.011, 8.014, -2.834], [-6.011, 12.022, -2.834], [2.004, 8.014, -2.834], [-2.004, 4.007, -2.834], [-2.004, 8.014, -2.834], [-2.004, 12.022, -2.834], [-4.007, 4.007, -1.417], [-4.007, 8.014, -1.417], [-4.007, 12.022, -1.417], [-8.014, 8.014, -1.417], [0.0, 4.007, -1.417], [0.0, 8.014, -1.417], [-4.007, 6.011, 0.0], [-4.007, 10.018, 0.0], [-4.007, 14.025, 0.0], [0.0, 2.004, 0.0], [0.0, 6.011, 0.0], [0.0, 10.018, 0.0], [-2.004, 2.004, 1.417], [-2.004, 6.011, 1.417], [-2.004, 10.018, 1.417], [-6.011, 6.011, 1.417], [-6.011, 10.018, 1.417], [2.004, 6.011, 1.417], [-2.004, 4.007, 2.834], [-2.004, 8.014, 2.834], [-2.004, 12.022, 2.834], [-6.011, 8.014, 2.834], [-6.011, 12.022, 2.834], [2.004, 8.014, 2.834], [-8.014, 8.014, 4.25], [0.0, 4.007, 4.25], [0.0, 8.014, 4.25], [-4.007, 4.007, 4.25], [-4.007, 8.014, 4.25], [-4.007, 12.022, 4.25], [-0.006, 1.996, 5.695], [-0.035, 6.001, 5.664], [-0.004, 10.027, 5.675], [-4.028, 5.998, 5.653], [-3.995, 10.016, 5.629], [-3.962, 14.031, 5.642], [2.021, 6.102, 6.978], [-2.028, 10.19, 7.082], [-5.961, 9.766, 7.065], [-2.052, 6.03, 7.069], [1.976, 9.867, 7.1], [-5.997, 6.033, 7.169], [-5.859, 11.959, 8.273], [-2.161, 8.085, 8.41], [-1.818, 12.075, 8.584], [2.104, 7.938, 8.551], [-2.038, 4.009, 8.609], [-6.076, 7.952, 8.621], [-0.056, 7.922, 9.438], [0.161, 3.973, 9.46], [-3.9, 12.091, 9.684], [-4.09, 7.758, 10.01], [-2.709, 4.516, 10.94], [-3.629, 10.231, 11.613], [-0.438, 10.856, 11.752], [-0.509, 7.431, 11.849], [-4.638, 13.323, 11.74], [-3.058, 6.7, 11.983], [0.212, 4.202, 11.87], [-6.634, 9.232, 11.776], [2.409, 8.577, 11.854], [-5.637, 6.076, 12.581], [-5.595, 11.283, 13.151], [1.456, 6.305, 13.211], [-4.717, 8.424, 13.102], [-3.822, 15.35, 13.127], [-2.886, 11.988, 13.297], [-1.964, 9.018, 13.236], [-0.328, 2.191, 13.392], [-1.209, 5.464, 13.481], [0.709, 9.346, 13.459], [-3.908, 4.509, 13.548], [-3.028, 6.996, 14.802], [-5.815, 6.075, 15.132], [-2.144, 3.294, 15.073], [-4.662, 13.202, 15.128], [-3.789, 9.961, 15.123], [0.605, 4.301, 15.162], [-6.601, 9.177, 15.19], [-0.164, 7.502, 15.198], [2.637, 8.283, 15.223], [-1.018, 10.695, 15.195], [-3.97, 4.764, 16.643], [-2.798, 12.009, 16.623], [-1.24, 5.525, 16.663], [-5.589, 11.172, 16.664], [-4.766, 7.95, 16.66], [1.59, 6.31, 16.72], [-3.602, 15.155, 16.69], [-1.992, 8.706, 16.688], [-0.383, 2.307, 16.736], [0.803, 9.505, 16.757], [-0.219, 7.505, 18.436], [-2.206, 3.541, 18.416], [-1.002, 10.778, 18.392], [-3.011, 6.727, 18.444], [-5.787, 5.94, 18.375], [-4.586, 13.145, 18.426], [-3.783, 9.968, 18.377], [-6.574, 9.137, 18.41], [2.613, 8.318, 18.444], [0.601, 4.326, 18.428], [0.801, 9.525, 20.024], [-1.203, 5.525, 20.06], [-3.996, 4.712, 20.046], [-2.001, 8.788, 20.025], [-4.795, 7.998, 20.034], [-3.589, 15.186, 20.03], [-2.779, 11.926, 20.044], [-5.586, 11.108, 20.028], [-0.389, 2.289, 20.024], [1.6, 6.343, 20.046], [-0.195, 7.56, 21.668], [-2.197, 3.486, 21.657], [-0.986, 10.73, 21.674], [-2.992, 6.778, 21.652], [-5.791, 5.979, 21.622], [-4.596, 13.149, 21.623], [-3.795, 9.938, 21.689], [-6.602, 9.143, 21.694], [2.612, 8.345, 21.692], [0.607, 4.283, 21.634]]}}], "notes_on_the_results": {"notes": ["in cells 1, 2 and 3 the two interfaces together are rich in the semiconductor's anions, as the search could choose among a face's endings and add atoms; a real contact with fewer to draw on could have another barrier", "a negative interface energy may mean that the two crystals gain by reacting, or may come from where a free chemical potential was put in its range. The barrier is that of the arrangements found, and another search could give a different one", "the search could add or remove atoms at the chemical potentials given, as if from a reservoir, and the interface energy includes what that gained; had the two crystals been their only source, with pure elements left over, the same cells would give 0.92 J/m², or less if those elements reacted in turn", "the calculated gap is 0.2 to 0.4 eV narrower than the measured one"]}, "run_times": ["structure search with the learned potential PET-MAD, 5 runs (92 to 196 atoms): 454 to 1,049 s each on 16 vCPUs (AMD EPYC, Intel Xeon).", "r²SCAN relaxation in our DFT code, 2 runs (150 to 166 atoms): 203 to 840 s each on 16 vCPUs (AMD EPYC, Intel Xeon).", "r²SCAN single point in our DFT code (150 atoms): 733 s on 60 vCPUs (Intel Xeon).", "r²SCAN single point in our DFT code, 2 runs (166 to 196 atoms): 241 to 325 s each on 60 vCPUs (AMD EPYC, Intel Xeon).", "r²SCAN relaxation in our DFT code (196 atoms): 1,027 s on 60 vCPUs (Intel Xeon)."]}